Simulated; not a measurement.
{"formula": "Y5IrPd4", "space_group": "P4/mmm", "property": "orbital make-up of the electronic states", "method": {"name": "r²SCAN, with Löwdin's projections of the states", "program": "our DFT code", "known_error": "In our tests on 61 crystals, our DFT code and VASP agreed within 0.05 eV on a centre and 1 point on a share nine times in ten, but another choice of orbitals often changes a share by 10 to 60% of itself, and typically moves a centre by 0.1 eV, or by 0.3 for an early metal's d and 0.7 for a metal's p."}, "notes": ["Our DFT code projects the states on free atoms' orbitals, made orthogonal by Löwdin's method, and our own script averages over energy, so counts and shares are approximate.", "A shell's centre is the mean energy of the middle 80% of its filled states, over all its element's atoms, and its marks are the means around their 10% and 90% points. Its count includes its share of the bonds, so a formally empty shell has one too.", "Energies are from the Fermi level, and states are counted down to −12 eV, or −17 for Y 4d. A shell may have gaps between its marks, so its centre is a mean and needn't be a level. Weight in a distant band can pull a mark far out, and the centre too.", "Densities of states are of both spins, and are converged to about 5%, except beside narrow peaks and in dips. Those at the Fermi level are averaged over about 0.1 eV, so beside a steep edge they take in its tail.", "The rest of the states lies in shells that aren't named, such as most elements' outer s, or in no orbital, as between the atoms. Most metals' empty p shells aren't projected on, so their neighbours' counts and shares take in part of that weight.", "The d shell of Y is wide enough to take in part of the neighbours' states, so its weight in the filled states and at the Fermi level can be too high.", "These states are calculated without spin–orbit coupling, which would split Ir 5d."], "values": {"filled_shells": {"Y 4d": {"electrons_per_atom": 2.0, "centre_eV": -2.59, "lower_mark_eV": -4.3, "upper_mark_eV": -0.4}, "Ir 5d": {"electrons_per_atom": 8.0, "centre_eV": -2.57, "lower_mark_eV": -3.8, "upper_mark_eV": -1.5}, "Pd 4d": {"electrons_per_atom": 9.3, "centre_eV": -3.45, "lower_mark_eV": -4.2, "upper_mark_eV": -2.4}}, "states_at_the_fermi_level_per_eV_per_atom": 0.55, "mean_states_per_eV_per_atom_in_ranges_from_the_fermi_level": {"−1.5 to 0 eV": 0.45, "−0.3 to 0 eV": 0.54, "0 to 0.3 eV": 0.59, "0 to 1.5 eV": 0.85}, "shares_at_the_fermi_level_percent": {"Y 4d": 50, "Ir 5d": 13, "Pd 4d": 11, "the rest": 25}, "states_at_the_fermi_level_per_eV_per_atom_of_its_element": {"Y 4d": 0.55, "Ir 5d": 0.74, "Pd 4d": 0.16}}, "structure": {"cell": {"a": 3.474, "c": 17.5}, "sites": [["Y", "1a", 0, 0, 0], ["Y", "2g", 0, 0, 0.2019], ["Y", "2g", 0, 0, 0.405], ["Ir", "1d", 0.5, 0.5, 0.5], ["Pd", "2h", 0.5, 0.5, 0.1007], ["Pd", "2h", 0.5, 0.5, 0.301]], "relaxed_in": "r²SCAN", "starting_structure": "a calculated one from the Alexandria database"}, "ground_state": {"method": "r²SCAN", "program": "our DFT code", "energy_above_hull_meV_per_atom": 30, "magnetic_order": "none"}, "notes_on_the_results": {"notes": ["Within 1.5 eV of the Fermi level the density of states, per eV and atom and averaged over about 0.1 eV, is highest (1.32) at +1.40 eV. Within 1.5 eV of the Fermi level it is lowest (0.34) at −0.70 eV."]}, "run_times": {"this_property": ["Our DFT code, r²SCAN single point with density of states (10 atoms, 300 k-points, 1,444-point k-mesh for the density of states): 23 s on 16 vCPUs (AMD EPYC)."]}}